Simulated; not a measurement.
{"formula": "La3Pt7Si4", "space_group": "C2/m", "property": "plasma frequency and Fermi velocity", "method": {"name": "r²SCAN", "program": "The DFT code and BoltzTraP2 26.3.1", "known_error": "In our tests on 28 metals, its plasma frequencies missed the measured ones by 13% in the median and were mostly too high, most of all in the magnets Fe and FeSn, at 1.7 and 2.6 times the measured."}, "notes": ["BoltzTraP2 interpolated the bands from 221 irreducible k-points. The sums over the Fermi surface are at 300 K, without spin–orbit coupling. The plasma frequency is Drude's, unscreened. All electrons are taken to have one mean free path λ, which isn't calculated. Correlations that make electrons heavier are left out."], "structure": {"cell": {"a": 15.967, "b": 4.138, "c": 9.776, "beta": 126.71}, "sites": [["La", "2a", 0, 0, 0], ["La", "4i", 0.3311, 0, 0.3335], ["Pt", "2c", 0, 0, 0.5], ["Pt", "4i", 0.1707, 0, 0.4138], ["Pt", "4i", 0.3025, 0, 0.9528], ["Pt", "4i", 0.4926, 0, 0.7455], ["Si", "4i", 0.109, 0, 0.8256], ["Si", "4i", 0.3301, 0, 0.7187]], "relaxed_in": "r²SCAN", "starting_structure": "a calculated one from the Alexandria database"}, "values": {"plasma_frequency_eV": 2.73, "rms_fermi_velocity_1e5_m_per_s": 4.11, "resistivity_times_mean_free_path_1e-16_ohm_m2": 28.5, "lowest_plasma_frequency_eV": 2.24, "highest_plasma_frequency_eV": 3.3, "resistivity_times_mean_free_path_along_best_axis_1e-16_ohm_m2": 18.9, "resistivity_times_mean_free_path_along_worst_axis_1e-16_ohm_m2": 46.3}, "ground_state": {"method": "r²SCAN", "program": "dft", "energy_above_hull_meV_per_atom": 126, "magnetic_order": "none"}, "notes_on_the_results": {"notes": ["The plasma frequency is 3.30 eV along b, 2.55 along c and 2.24 normal to the bc plane, with a root mean square of 2.73. On their own k-mesh, these sums have 0.31 states per eV and atom at the Fermi level.", "The resistivity times λ is 18.9 × 10⁻¹⁶ Ω m² along b, 32.4 at 8° from c and 46.3 at 8° from the normal to the bc plane, with a harmonic mean of 28.5."]}, "run_times": {"this_property": ["r²SCAN single point with band energies, 3 runs (14 atoms, 160 k-points): from 10 s (bands at 85 k-points) to 49 s (bands at 320 k-points) on 16 vCPUs, summing to 79 s.", "BoltzTraP2, band interpolation and Boltzmann transport, 2 runs (14 atoms, 6 bands): 3 s (85 irreducible k-points) and 3 s (221 irreducible k-points) on 4 vCPUs (Intel Xeon).", "Together these used 21 vCPU-minutes."]}}